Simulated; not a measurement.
{"formula": "Cu3GaAl2Se6", "space_group": "C2", "property": "point defect", "of": {"defect": "Al on Ga's site"}, "method": {"name": "DD-RSH-CAM supercell at one k-point, with the atoms held where r²SCAN left them after a search in PBEsol, and corrected for its size", "program": "VASP 6.6.1, with our DFT code for the band gap and the permittivities, and pydefect 0.10.1 for the correction", "known_error": "This sort of defect wasn't checked systematically, but donors' levels deeper than 0.1 eV were 0.4 eV from measured ones on average, and anion vacancies' 0.2 eV."}, "notes": ["Charges from +2 to −2 were calculated, in a supercell of 72 atoms whose images lie 11.1 Å apart. There, at one mean-value k-point, away from Γ, VASP relaxed twelve defect structures with PBEsol, and then, with r²SCAN, the best at each charge that the defect held. A relaxation stops, often at its first step in the second functional, once it is predicted to gain under 4 meV more in the first or 8 meV in the second, and that gain is counted. One that runs out of steps may have up to 50 meV left. The size correction (after Kumagai and Oba) uses a static permittivity of 9.6 to 10.1 by axis.", "An electron that might trap itself beside it wasn't sought. Only the nearest neighbours are listed, so longer bonds may be left out.", "The remaining notes are on the crystal's structure and ground state.", "r²SCAN puts Cu's and Ag's filled d levels too high, so such a compound's gap is typically 0.6 to 1.1 eV too narrow, and can close."], "structure": {"cell": {"a": 7.919, "b": 11.061, "c": 12.521, "beta": 108.43}, "sites": [["Cu", "2a", 0, 0, 0], ["Cu", "2b", 0, 0.2517, 0.5], ["Cu", "4c", 0.1665, 0.5008, 0.3336], ["Cu", "4c", 0.1666, 0.75, 0.8328], ["Ga", "4c", 0.1668, 0.2505, 0.8337], ["Al", "2a", 0, 0.5005, 0], ["Al", "2b", 0, 0.7507, 0.5], ["Al", "4c", 0.1669, 1.0006, 0.3334], ["Se", "4c", 0.0822, 0.6245, 0.1665], ["Se", "4c", 0.0814, 0.8758, 0.6656], ["Se", "4c", 0.0834, 0.3765, 0.6662], ["Se", "4c", 0.0845, 0.1244, 0.1669], ["Se", "4c", 0.25, 0.3762, 0.0013], ["Se", "4c", 0.2495, 0.626, 0.5011]], "relaxed_in": "r²SCAN", "starting_structure": "a guess, made by putting other elements into another crystal's structure, and relaxing or resizing it with learned potentials"}, "values": {"host_band_gap_eV": 2.6, "stable_charges": [0], "transition_levels": []}, "ground_state": {"method": "r²SCAN", "program": "our DFT code", "energy_above_hull_meV_per_atom": 1, "magnetic_order": "none"}, "notes_on_the_results": {"notes": ["VASP then ran DD-RSH-CAM on one of the defect's structures and on the perfect cell, with the atoms held. Those are the states that were stable in r²SCAN or might become so, and the hybrid hasn't tested any other charge. The valence-band top is the perfect cell's highest level, moved by r²SCAN's step from its k-point to the true top, and the gap of 2.6 eV is DD-RSH-CAM's by our DFT code. DD-RSH-CAM's share of exact exchange falls from 100% at short range to 13% at long range, which is the inverse of the crystal's electronic permittivity, and is half way between at 0.4 Å. In our tests DD-RSH-CAM gives Cu₂O its measured gap, but makes those of CuCl, CuBr and CuI 0.5 to 0.8 eV too wide.", "The defect is neutral at every Fermi level, with no level found in the gap. No positive state was found to be stable in the gap. No negative state was found to be stable in the gap.", "Counting from the valence-band top, the study from r²SCAN's energies, in HSE06's gap of 1.9 eV, has no level in the gap.", "At a charge of 0, it has 4 Se at 2.40 Å, where Ga had 4 Se at 2.43 Å."]}, "run_times": {"this_property": ["Our DFT code, r²SCAN DFPT permittivity and Born charges with their ground state (24 atoms, 45 k-points, 192-point k-mesh for the density and further k-points of its own for the field's response): 13 min on 16 vCPUs (AMD EPYC).", "Our DFT code, RPA@r²SCAN dielectric matrix at one q-point with its ground state (24 atoms, 2 k-points, 2,170 empty bands, 100 eV screening cutoff): 2.1 min on 16 vCPUs (AMD EPYC).", "Our DFT code, DD-RSH-CAM single point (24 atoms, 45 k-points): 11 min on 32 vCPUs (AMD EPYC).", "Our DFT code, DD-RSH-CAM's screened stand-in single point with band energies (24 atoms, 45 k-points, bands at 1 k-point): 15 min on 32 vCPUs (AMD EPYC).", "Our DFT code, r²SCAN single point (24 atoms, 24 k-points): 23 s on 4 vCPUs (AMD EPYC).", "Our DFT code, HSE06 single point with band energies (24 atoms, 45 k-points, bands at 1 k-point): 8.0 min on 32 vCPUs (AMD EPYC).", "Our DFT code, r²SCAN single point with band energies (24 atoms, 45 k-points, bands at 4 k-points): 18 s on 16 vCPUs (AMD EPYC).", "Our DFT code, r²SCAN DFPT Γ-point phonons, permittivity and Born charges with their ground state (24 atoms, 45 k-points, 192-point k-mesh for the density and further k-points of its own for the field's response): 12 min on 16 vCPUs (AMD EPYC).", "pydefect, finite-size charge corrections, 11 runs: 2 to 4 s each on 4 vCPUs (AMD EPYC), summing to 36 s.", "Its runs, timed or not, include those on the perfect crystal, and the semilocal search for the defect's structures."]}}